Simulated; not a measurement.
{"formula": "SrZnOS", "space_group": "P6_3mc", "property": "Raman spectrum", "method": {"name": "harmonic modes at Γ, from force constants, Born charges and Raman tensors by perturbation theory in r²SCAN, with Placzek's formula for a powder's areas at 532 nm and 300 K, off resonance", "program": "The DFT code, with our own scripts for the modes, their symmetries and their areas", "known_error": "In our tests on 40 insulators, half of 110 measured Raman lines were met within 1.4%, and nine in ten within 7%; the line of largest area was the one that is measured strongest in 8 of 10 crystals (whose spectra we took from memory), and no efficiency was set against a measured one."}, "notes": ["Strongest means of largest area. Widths aren't calculated, and a narrow line may stand taller.", "Only a few kinds of bond are examined in naming a mode's motion, so it may also stretch others.", "Polar modes are given at their transverse frequencies, with only the Raman area that is scattered within about 15 cm⁻¹ of those. Their longitudinal and oblique waves scatter at other frequencies, and are left out of the lines, the total and the shares.", "Stability away from Γ wasn't calculated.", "The remaining notes are on the crystal's structure and ground state.", "The gap in r²SCAN is typically 20 to 30% too narrow, by our tests."], "caution": "Some of these results are doubtful; see the notes after them.", "structure": {"cell": {"a": 3.911, "c": 11.575}, "sites": [["Sr", "2b", "1/3", "2/3", 0], ["Zn", "2a", 0, 0, 0.2307], ["O", "2a", 0, 0, 0.0678], ["S", "2b", "1/3", "2/3", 0.3038]], "relaxed_in": "r²SCAN", "starting_structure": "a calculated one, made by putting other elements into a structure from the Materials Project or the Crystallography Open Database and relaxing it with the learned potential PET-OMat"}, "values": {"lines_allowed_by_symmetry": 10, "strongest_line_cm-1": 80, "strongest_line_percent_of_area": 29, "strongest_line_efficiency_1e-9_per_cm_per_sr": 75, "total_efficiency_1e-9_per_cm_per_sr": 260, "lines": [{"frequency_cm-1": 64, "symmetry": "E2", "area_percent_of_strongest": 10, "kinetic_energy_and_motion": "Sr 46%, Zn 36%"}, {"frequency_cm-1": 80, "symmetry": "E2", "area_percent_of_strongest": 100, "kinetic_energy_and_motion": "Sr 42%, Zn 41%"}, {"frequency_cm-1": 98, "symmetry": "E1", "area_percent_of_strongest": 41, "kinetic_energy_and_motion": "Zn 45%, Sr 43%"}, {"frequency_cm-1": 160, "symmetry": "A1", "area_percent_of_strongest": 37, "kinetic_energy_and_motion": "Sr 54%, S 28%"}, {"frequency_cm-1": 214, "symmetry": "E1", "area_percent_of_strongest": 11, "kinetic_energy_and_motion": "S 75%, Zn 23%; stretches Zn–S"}, {"frequency_cm-1": 215, "symmetry": "E2", "area_percent_of_strongest": 71, "kinetic_energy_and_motion": "S 77%, Zn 23%; stretches Zn–S"}, {"frequency_cm-1": 241, "symmetry": "A1", "area_percent_of_strongest": 11, "kinetic_energy_and_motion": "S 54%, Zn 41%"}, {"frequency_cm-1": 347, "symmetry": "E1", "area_percent_of_strongest": 29, "kinetic_energy_and_motion": "O 87%; turns ZnO groups"}, {"frequency_cm-1": 348, "symmetry": "E2", "area_percent_of_strongest": 26, "kinetic_energy_and_motion": "O 88%; turns ZnO groups"}, {"frequency_cm-1": 550, "symmetry": "A1", "area_percent_of_strongest": 5, "kinetic_energy_and_motion": "O 87%; stretches Zn–O"}], "optical_modes_by_where_symmetry_allows_them": {"Raman": "4E2", "Raman and infrared": "3A1 + 3E1", "neither Raman nor infrared": "4B1"}, "mean_electronic_permittivity": 4.39}, "ground_state": {"method": "r²SCAN", "program": "dft", "energy_above_hull_meV_per_atom": 0, "magnetic_order": "none"}, "notes_on_the_results": {"notes": ["The line at 215 cm⁻¹ is 71% as strong as the strongest, so the calculation's error could make them change places."]}, "run_times": {"this_property": ["r²SCAN DFPT Γ-point phonons, permittivity and Born charges with their ground state (8 atoms, 72 k-points, further k-points of its own for the field's response): 4 s on one H100 GPU.", "r²SCAN DFPT Raman tensors and χ⁽²⁾ with their ground state (8 atoms, 32 k-points, 484-point k-mesh for the density and further k-points of its own for the field's response): 84 s on 16 vCPUs (AMD EPYC).", "Together these used 22 vCPU-minutes and 4 s of an H100."]}}